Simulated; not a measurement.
{"formula": "Ti2SiAs3", "space_group": "P-4m2", "property": "orbital make-up of the electronic states", "method": {"name": "r²SCAN, with Löwdin's projections of the states", "program": "our DFT code", "known_error": "In our tests on 61 crystals, our DFT code and VASP agreed within 0.05 eV on a centre and 1 point on a share nine times in ten, but another choice of orbitals often changes a share by 10 to 60% of itself, and typically moves a centre by 0.1 eV, or by 0.3 for an early metal's d and 0.7 for a metal's p."}, "notes": ["Our DFT code projects the states on free atoms' orbitals, made orthogonal by Löwdin's method, and our own script averages over energy, so counts and shares are approximate.", "A shell's centre is the mean energy of the middle 80% of its filled states, over all its element's atoms, and its marks are the means around their 10% and 90% points. Its count includes its share of the bonds, so a formally empty shell has one too.", "Energies are from the Fermi level, and states are counted down to −17 eV. A shell may have gaps between its marks, so its centre is a mean and needn't be a level. Weight in a distant band can pull a mark far out, and the centre too.", "Densities of states are of both spins, and are converged to about 5%, except beside narrow peaks and in dips. Those at the Fermi level are averaged over about 0.1 eV, so beside a steep edge they take in its tail.", "The rest of the states lies in shells that aren't named, such as most elements' outer s, or in no orbital, as between the atoms. Most metals' empty p shells aren't projected on, so their neighbours' counts and shares take in part of that weight."], "values": {"filled_shells": {"Ti 3d": {"electrons_per_atom": 3.0, "centre_eV": -2.13, "lower_mark_eV": -6.6, "upper_mark_eV": -0.5}, "Si 3p": {"electrons_per_atom": 2.8, "centre_eV": null, "lower_mark_eV": null, "upper_mark_eV": -1.2}, "As 4s": {"electrons_per_atom": 1.6, "centre_eV": -11.26, "lower_mark_eV": -13.7, "upper_mark_eV": -6.6}, "As 4p": {"electrons_per_atom": 3.6, "centre_eV": -3.63, "lower_mark_eV": -7.8, "upper_mark_eV": -1.3}}, "states_at_the_fermi_level_per_eV_per_atom": 0.29, "mean_states_per_eV_per_atom_in_ranges_from_the_fermi_level": {"−1.5 to 0 eV": 0.49, "−0.3 to 0 eV": 0.31, "0 to 0.3 eV": 0.31, "0 to 1.5 eV": 0.37}, "shares_at_the_fermi_level_percent": {"Ti 3d": 58, "As 4p": 27, "Si 3p": 6, "As 4s": 3, "the rest": 6}, "states_at_the_fermi_level_per_eV_per_atom_of_its_element": {"Ti 3d": 0.51, "Si 3p": 0.1, "As 4s": 0.018, "As 4p": 0.16}}, "structure": {"cell": {"a": 3.519, "c": 7.82}, "sites": [["Ti", "2g", 0, 0.5, 0.2609], ["Si", "1a", 0, 0, 0], ["As", "1b", 0.5, 0.5, 0], ["As", "2g", 0, 0.5, 0.6124]], "relaxed_in": "r²SCAN", "starting_structure": "a calculated one, made by putting other elements into a structure from the Materials Project or the Crystallography Open Database and relaxing it with the learned potential PET-OMat"}, "ground_state": {"method": "r²SCAN", "program": "our DFT code", "energy_above_hull_meV_per_atom": 77, "magnetic_order": "none"}, "notes_on_the_results": {"notes": ["Part of Si 3p lies far down, among the s bands, which pull its lower mark down to −12.1 eV, and can pull its centre too, which comes out at −4.57 eV, so neither is given as a value.", "Within 1.5 eV of the Fermi level the density of states, per eV and atom and averaged over about 0.1 eV, is highest (0.89) at −1.40 eV. Within 1.5 eV of the Fermi level it is lowest (0.24) at +0.90 eV."]}, "run_times": {"this_property": ["Our DFT code, r²SCAN single point with density of states (6 atoms, 500 k-points, 3,249-point k-mesh for the density of states): 49 s on 4 vCPUs (AMD EPYC)."]}}